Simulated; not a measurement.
{"material": "amorphous As₁₄Ge₁₁Se₄₈Te₂₇", "nominal_atomic_percent": {"As": 14.0, "Ge": 11.0, "Se": 48.0, "Te": 27.0}, "how_its_cells_were_made": "A learned potential (a NEP) cooled 6 melts of about 100 atoms (starting temperature 1200 K) at 0.7 K/ps, under 0.3 GPa, and another, PET-MAD, annealed them. VASP, in r²SCAN+rVV10 without spin, then relaxed each glass's atoms and volume at 0 K. The melts were cooled under a load, which was chosen to bring six trial glasses near their measured densities. So fast a quench leaves more disorder than a real glass has, and the composition may really crystallise or unmix.", "cells": 6, "density": {"method": "The volume that VASP's r²SCAN+rVV10 gave after the learned potential's quench.", "known_error": "It was about 4% under the measured density in 32 chalcogenide glasses and films.", "g_per_cm3": 4.69}, "thermal_conductivity": {"method": "Calculated by the harmonic theory of Allen and Feldman, in r²SCAN+rVV10 without spin, by our plane-wave PAW DFT code. That relaxed each cell's atoms again at its volume, to 0.003 eV/Å, and found its force constants by perturbation theory, at 300 eV and Γ. They were interpolated to 4×4×4 wavevectors, with the long-ranged forces of the Born charges. Those forces are left out in cells 1, 3, 4 and 6, where the filled and empty levels at that k-point, which may be a defect's, lie within 0.5 eV, and the levels there are smeared by 0.05 eV. A mode's diffusivity sums its couplings to the others by the heat flux, and we gave that sum's delta function a Gaussian's standard deviation of 0.33 to 0.34 meV, which is four spacings of the lower half of the modes. The modes have Bose–Einstein statistics, and the structure is frozen at every temperature. Anharmonicity, the long free paths of sound waves, any electrons' heat and a film's interfaces are left out.", "known_error": "It usually reads low, and it failed its check on changes. For about 35 chalcogenide glasses and films at room temperature, it gave a median of about 0.75 of the measured value, and 0.6 to 1.15 for eight in ten. Most bulk selenides read about 0.7, as did Ge₂Sb₂Te₅, the best-measured film, while one laboratory's films and two Te-rich glasses mostly read high. It followed the changes among bulk Ge–Ga–Se glasses, but among like tellurides it did worse than assuming none. Other temperatures are unchecked, and many such glasses soften or crystallise below 600 K.", "numerical_tests": "In tests on about ten chalcogenide cells, another k-point moved the value at 300 K by up to 4%, and the recommended 500 eV by about 1% at most. Leaving out the Born charges' forces lowered it by 2 to 6%. VASP's force constants, with our own sum, gave 7% more in one cell. Twice the atoms moved GeSe₂'s by −1 ± 3%.", "cautions": ["Some of these results are doubtful; see the notes after them."], "at_300_k_w_per_m_k": 0.125, "its_standard_error_over_the_cells": 0.003, "by_cell_at_300_k_w_per_m_k": {"1": 0.116, "2": 0.139, "3": 0.124, "4": 0.121, "5": 0.126, "6": 0.122}, "thermal_diffusivity_at_300_k_mm2_per_s": 0.101, "by_temperature_w_per_m_k": {"100 K": 0.117, "150 K": 0.121, "200 K": 0.123, "250 K": 0.124, "300 K": 0.125, "400 K": 0.125, "500 K": 0.125, "600 K": 0.126}, "notes_on_the_results": {"cautions": ["In cells 5 and 6, some interpolated modes away from Γ are imaginary, and are left out."]}}, "minimum_thermal_conductivity": {"method": "Cahill and Pohl's formula, for comparison, with the speeds of sound from Voigt's averages of VASP's r²SCAN+rVV10 elastic constants. For those a learned potential proposed how the ions follow a strain.", "known_error": "It reads high. For about 35 chalcogenides, the value at 300 K was a median 1.3 times the measured one, and 1.1 to 2.1 for eight in ten. Such cells' Young's moduli average about 14% under the measured ones, so the speeds are probably a little low.", "longitudinal_and_transverse_speeds_km_per_s": [2.07, 1.1], "at_300_k_w_per_m_k": 0.23, "at_high_temperature_w_per_m_k": 0.24}, "thermodynamics": {"method": "Our harmonic sums over the same r²SCAN+rVV10 modes of our DFT code, at constant volume.", "known_error": "They weren't checked against measurements. They leave out anharmonicity, expansion, the glass transition and the configurational entropy.", "heat_capacity_j_per_g_k": {"100 K": 0.201, "150 K": 0.234, "200 K": 0.249, "250 K": 0.258, "300 K": 0.263, "400 K": 0.268, "500 K": 0.27, "600 K": 0.271}, "vibrational_entropy_at_300_k_j_per_k_and_mole_of_atoms": 44.5, "zero_point_energy_mev_per_atom": 24.0}, "vibrations": {"method": "Our sums over the same harmonic r²SCAN+rVV10 modes and Allen–Feldman diffusivities of our DFT code, with the cells pooled. A participation ratio is 1 where all atoms share a mode's energy equally.", "known_error": "They weren't checked against measurements. In four cells of various glasses, VASP's wavenumbers agreed within about 5 cm⁻¹ (root mean square). So small a cell describes the lowest band poorly, and overstates a localised mode's participation ratio.", "columns": ["per cent of the modes", "their mean diffusivity in mm²/s", "per cent of the conductivity at 300 K", "their mean participation ratio at Γ", "per cent of the infrared intensity at Γ, by the Born charges of cells 2 and 5"], "by_wavenumber_per_cm": {"0 to 20": [4.0, 0.394, 16.1, 0.39, 0.7], "20 to 40": [11.0, 0.243, 27.5, 0.43, 1.9], "40 to 60": [12.2, 0.176, 22.1, 0.44, 3.2], "60 to 80": [12.0, 0.131, 16.0, 0.44, 3.8], "80 to 100": [10.5, 0.086, 9.2, 0.37, 5.3], "100 to 120": [7.2, 0.049, 3.5, 0.29, 5.0], "120 to 140": [3.7, 0.028, 1.0, 0.16, 4.7], "140 to 160": [3.4, 0.012, 0.4, 0.09, 5.9], "160 to 180": [3.8, 0.013, 0.5, 0.07, 3.7], "180 to 200": [4.7, 0.011, 0.5, 0.08, 4.3], "200 to 220": [6.0, 0.012, 0.7, 0.08, 9.8], "220 to 240": [6.3, 0.013, 0.7, 0.09, 18.4], "240 to 260": [5.7, 0.014, 0.7, 0.1, 13.8], "260 to 280": [5.0, 0.014, 0.6, 0.09, 9.2], "280 to 300": [3.2, 0.01, 0.3, 0.07, 6.8], "300 to 320": [1.4, 0.004, 0.1, 0.05, 3.5]}}, "run_times": ["r²SCAN+rVV10 relaxation, perturbation theory and Allen–Feldman sums in our DFT code, 4 runs (100 atoms): 1,017 to 2,835 s each on 16 vCPUs (AMD EPYC).", "r²SCAN+rVV10 relaxation, perturbation theory with a field and Allen–Feldman sums in our DFT code, 2 runs (100 atoms): 1,342 to 3,125 s each on 16 vCPUs (AMD EPYC)."]}